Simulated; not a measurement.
{"formula": "Ba2Ce3Se8", "space_group": "C2/m", "property": "refractive index and optical absorption", "method": {"name": "r²SCAN+rVV10 by independent particles, moved to HSE06's gap, without excitons, local fields, phonons or spin–orbit coupling", "program": "dft", "known_error": "In our tests on 54 crystals with direct gaps over 1.2 eV, it missed the refractive index measured below the gap by 3% on average, while Abbe numbers were about a quarter too high, and absorption near the edge was often only half the measured."}, "notes": ["r²SCAN+rVV10 misplaces the f levels of Ce, so the transitions from or to them are unreliable.", "The onsets share the error of HSE06's gap. In our three tests on gaps that end in an empty f level, HSE06 without spin–orbit coupling lay 0 to 1.1 eV above the measured optical gap.", "Coordinates of k are in the reciprocal axes of the conventional cell.", "The remaining notes are on the crystal's structure and ground state.", "r²SCAN leaves the 4f electron of trivalent Ce at the Fermi level, which can make an insulator a metal. A partly filled 4f shell has several states in r²SCAN, and a calculation can end in one that is up to 0.1 eV per atom above the lowest."], "caution": "Some of these results are doubtful; see the notes after them.", "structure": {"cell": {"a": 15.254, "b": 8.614, "c": 7.304, "beta": 109.59}, "sites": [["Ba", "4i", 0.273, 0, 0.8377], ["Ce", "2a", 0, 0, 0], ["Ce", "4h", 0, 0.2576, 0.5], ["Se", "4i", 0.1048, 0, 0.408], ["Se", "4i", 0.3831, 0, 0.5274], ["Se", "8j", 0.1095, 0.2246, 0.8974]], "relaxed_in": "r²SCAN+rVV10", "starting_structure": "a calculated one from the Alexandria database"}, "values": {"refractive_index_at_long_wavelengths": 2.55, "electronic_permittivity": 6.49, "refractive_index_at_589_nm": 3.35, "refractive_index_at_589_nm_by_polarisation": {"at 37° from a": 3.04, "at 17° from c": 3.43, "along b": 3.58}, "birefringence_at_long_wavelengths": 0.183, "birefringence_at_589_nm": 0.537, "abbe_number": null, "onset_of_direct_absorption_at_1_per_μm_eV": 1.97, "onset_above_band_gap_eV": 0.15, "onset_of_direct_absorption_at_10_per_μm_eV": 2.07, "direct_absorption_at_589_nm_per_μm": 12, "efficiency_of_an_ideal_solar_cell_0.5_μm_thick_by_direct_absorption_percent": 21.8}, "ground_state": {"method": "r²SCAN+rVV10", "program": "dft", "energy_above_hull_meV_per_atom": 114, "magnetic_order": "none"}, "notes_on_the_results": {"notes": ["Every transition is moved up by 0.76 eV, which makes the least direct gap 1.87 eV, as in HSE06. The band gap in HSE06 is 1.82 eV, and without phonons nothing is absorbed between the two.", "The transition across r²SCAN+rVV10's least direct gap, at a point near k = (0, 0.47, 0.5), is forbidden or nearly so: its Kane energy 2|p|²/m is under 0.01 eV. No transition at that point up to 3.0 eV higher has a mean Kane energy of 1 eV.", "The polarisations' onsets lie close together: their spread, from where one reaches 1 per μm to where all do, is 0.06 eV.", "Up to 9 eV, the mean ε₂, smoothed by 0.1 eV, has peaks of 6.5 at 2.5 eV and 6.2 at 7.0 eV.", "Light of 589 nm lies above the direct gap, so the index there is the real part of a complex one, which we haven't tested and which can change fast with the wavelength. The mean index doesn't rise from 656 nm to 486, where it is 3.09 and 2.89, so it has no Abbe number.", "Sunlight (AM1.5G) offers 19.2 mA/cm² above the band gap of 1.82 eV, of which a film 500 nm thick on a mirror, with no reflection at its front, absorbs 15.6 by direct transitions. With only the radiative loss of a perfect absorber with that gap, a film's efficiency would be 21.8%.", "Spin–orbit coupling, which is left out, narrows the band gap by 0.09 eV, and may move the onsets by as much.", "The remaining notes are on the crystal's structure and ground state.", "At its size, the gap in r²SCAN+rVV10 is typically 20 to 40% too narrow, by our tests, and can be under half the real one.", "Its Ce comes out tetravalent, with no moment, which is doubtful in a compound without N, O, F or Cl: in our tests Ce was trivalent in all 30 such compounds that had a gap and a measured structure, though most of their formulas ask for that. So the real crystal, if it exists, may have moments on Ce, and then a narrower gap or none, whatever the method's usual error."]}, "run_times": {"this_property": ["HSE06 single point with band energies (13 atoms, 48 k-points, bands at 7 k-points): 9.2 min on 32 vCPUs (Intel Xeon).", "r²SCAN+rVV10 single point with independent-particle optics (13 atoms, 48 k-points, 24-point k-mesh for the optics, 216 bands, k·p interpolation between the k-points): 3.5 min on 4 vCPUs (Intel Xeon).", "r²SCAN+rVV10 single point with independent-particle optics (13 atoms, 48 k-points, 1 k-point for the optics, 68 empty bands): 3.4 min on 4 vCPUs (Intel Xeon).", "Together these used 5.4 vCPU-hours."]}}